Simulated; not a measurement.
{"formula": "BaPd6As2", "space_group": "P4/mmm", "property": "Bader charges", "method": {"name": "r²SCAN, with Bader's analysis of the density", "program": "our DFT code", "known_error": "In our tests on over 100 crystals, our DFT code's and VASP's mean charges of an element differed by 0.01 e in the median, and by about 0.3 e at most, in perchlorates, where our DFT code's match a calculation with all the electrons."}, "notes": ["Sites are numbered by element in the order of the structure's list, and are given only where an element's atoms differ by 0.05 e or more.", "A Bader charge is not an oxidation state: in a salt it's usually smaller, and in an alloy it also counts how the atoms share the space.", "Our own script averages the atoms' charges, and gives any maximum of the density on a bond between two like atoms of a non-metal or metalloid to those atoms.", "Electrons between the atoms, as in an electride, count as an atom's unless the density has a maximum there."], "values": {"mean_charges_e": {"Ba": 1.36, "Pd": -0.12, "As": -0.31}, "charges_of_unlike_sites_e": {"Pd1": -0.04, "Pd2": -0.1, "Pd3": -0.15}, "mean_basin_volumes_Å3": {"Ba": 26.5, "Pd": 16.9, "As": 21.7}}, "structure": {"cell": {"a": 4.202, "c": 9.711}, "sites": [["Ba", "1a", 0, 0, 0], ["Pd", "1b", 0, 0, 0.5], ["Pd", "1d", 0.5, 0.5, 0.5], ["Pd", "4i", 0, 0.5, 0.3134], ["As", "2h", 0.5, 0.5, 0.1865]], "relaxed_in": "r²SCAN", "starting_structure": "a calculated one from the Alexandria database"}, "ground_state": {"method": "r²SCAN", "program": "our DFT code", "energy_above_hull_meV_per_atom": 76, "magnetic_order": "none"}, "run_times": {"this_property": ["Our DFT code, r²SCAN single point with Bader charges (9 atoms, 576 k-points): 28 s on 4 vCPUs (AMD EPYC)."]}}